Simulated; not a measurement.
{"formula": "Ga2S3", "space_group": "P6_1", "property": "point defect", "of": {"defect": "O on S's site", "site": ["S", "6a", 0.0138, 0.6744, 0.7113]}, "method": {"name": "HSE06 supercell at one k-point, with the atoms held where r²SCAN left them after a search in PBEsol, and corrected for its size", "program": "VASP 6.6.1, with our DFT code for the band gap and the permittivities, and pydefect 0.10.1 for the correction", "known_error": "This sort of defect wasn't checked systematically, but donors' levels deeper than 0.1 eV were 0.3 eV from measured ones on average, and anion vacancies' 0.5 eV; it binds localised holes less deeply than our study in r²SCAN, by up to 2 eV in the widest gaps."}, "notes": ["An electron that might trap itself beside it wasn't sought. Only the nearest neighbours are listed, so longer bonds may be left out.", "The remaining notes are on the crystal's structure and ground state.", "The gap in r²SCAN is typically 20 to 30% too narrow, by our tests."], "caution": "Some of these results are doubtful; see the notes after them.", "values": {"host_band_gap_eV": 2.93, "stable_charges": [0], "transition_levels": []}, "structure": {"cell": {"a": 6.477, "c": 18.14}, "sites": [["Ga", "6a", 0.0055, 0.3316, 0], ["Ga", "6a", 0.0183, 0.364, 0.6636], ["S", "6a", 0.0014, 0.3457, 0.872], ["S", "6a", 0.0149, 0.3337, 0.5363], ["S", "6a", 0.0138, 0.6744, 0.7113]], "relaxed_in": "r²SCAN", "starting_structure": "a calculated one from the Materials Cloud three-dimensional crystals database, as copied in the data set Massive Atomic Diversity"}, "ground_state": {"method": "r²SCAN", "program": "our DFT code", "energy_above_hull_meV_per_atom": 0, "magnetic_order": "none"}, "notes_on_the_results": {"notes": ["Charges from +2 to −2 were calculated, in a supercell of 90 atoms whose images lie 11.2 Å apart. There, at one mean-value k-point, away from Γ, VASP relaxed 20 defect structures with PBEsol, and then, with r²SCAN, the best at each charge that the defect held. A relaxation stops, often at its first step in the second functional, once it is predicted to gain under 4 meV more in the first or 8 meV in the second, and that gain is counted. One that runs out of steps may have up to 50 meV left. The size correction (after Kumagai and Oba) uses a static permittivity of 8.5 to 10.9 by axis. Of three sites it is on the one that is lowest at a charge of 0, by 0.02 and 0.09 eV in PBEsol. Its other charges were started only there, and on another site its levels may differ.", "VASP then ran HSE06 on four of the defect's structures and on the perfect cell, with the atoms held. Those are the states that were stable in r²SCAN or might become so, and the hybrid hasn't tested any other charge. The valence-band top is the perfect cell's highest level, moved by r²SCAN's step from its k-point to the true top, and the gap of 2.9 eV is HSE06's by our DFT code.", "The defect is neutral at every Fermi level, with no level found in the gap. No positive state was found to be stable in the gap (though the crossing (+1/0) lies only 0.04 eV inside the valence band). No negative state was found to be stable in the gap (though the crossing (0/−2) lies only 0.09 eV inside the conduction band).", "Counting from the valence-band top, the study from r²SCAN's energies, in the same gap, has (+1/0) at 0.19 eV. That study's energy at a charge of +1 isn't plain r²SCAN's, whose self-interaction tends to spread a carrier. The trapped hole's energy is taken from its orbital, as calculated in the same structure without that carrier.", "At a charge of 0, it has 2 Ga at 1.80 Å, where S had 2 Ga at 2.20 Å, and lies 0.5 Å off the site.", "HSE06 often makes so wide a gap too narrow, by a few tenths of an eV or, in the widest, by over 2 eV, so levels may lie further from one edge or both than is given, and one just inside the true gap may be missed."]}, "run_times": {"this_property": ["Our DFT code, r²SCAN single point (30 atoms, 32 k-points): 25 s on 4 vCPUs (AMD EPYC).", "Our DFT code, HSE06 single point with band energies (30 atoms, 32 k-points, bands at 2 k-points): 3.2 min on 32 vCPUs (AMD EPYC).", "Our DFT code, r²SCAN single point with band energies (30 atoms, 50 k-points, bands at 4 k-points): 13 s on 16 vCPUs (AMD EPYC).", "Our DFT code, r²SCAN DFPT Γ-point phonons, permittivity and Born charges with their ground state (30 atoms, 50 k-points, further k-points of its own for the field's response): 4.8 min on 16 vCPUs (AMD EPYC).", "pydefect, finite-size charge corrections, 27 runs: 2 to 6 s each on 4 vCPUs, summing to 73 s.", "Its runs, timed or not, include those on the perfect crystal, and the semilocal search for the defect's structures."]}}